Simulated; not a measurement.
{"material": "amorphous Mg₀.₆Hf₀.₄O₁.₄ on monolayer MoS₂", "family": "amorphous insulators on monolayer channels", "design": {"channel": "MoS2", "host": "Mg", "guest": "Hf", "share": 0.4, "nitrogen": 0}, "what": "one periodic stack of amorphous Mg₀.₆Hf₀.₄O₁.₄ and monolayer MoS₂, with two interfaces", "formula": "Hf21Mg31Mo12H8O77S24", "method": "A stack is periodic, with one perfect trigonal prismatic sheet of 12 formula units between the two faces of a film of the insulator. The film was melted and quenched alone by the learned potential PET-MAD, with every mass set to 25 u, and four hydrogens on each face, which extra anions balance (two H₂O in an oxide). Restraints kept it within 21 Å, the anions apart, and each hydrogen on an anion near its face. That potential, with D3's dispersion, laid the sheet on the film and set the stack's height. Then r²SCAN+rVV10 relaxed its atoms for up to about eight steps at Γ, and r²SCAN at one other k-point lined up the sheet and the film's middle by the potentials at their atoms. The insulator's edges are medians over 6 cells of the glass alone, which PET-MAD quenched and r²SCAN relaxed. They are from PBE0 with 1/ε∞ of exact exchange, in one snapshot of PET-MAD's zero-point and 300 K vibrations. The sheet is cut from the 2H crystal, as r²SCAN+rVV10 relaxes that. Its edges are the free sheet's in HSE06, each moved as spin–orbit coupling moves r²SCAN's. The code is our DFT code, but for the crystal, the spin–orbit shifts and the glass's ε∞, which are VASP's.", "check_against_measurements": {"summary": "This method failed its check, against 20 barriers for holes by photoemission on MoS₂ and WS₂ of one or more layers. A change of insulator was 1.31 eV off (root mean square), where 0.5 was allowed and predicting no change gives 1.28. The values were 1.0 eV off, and the worst, one each of TiO₂ and ZnO, 2.5 eV. Three changes of channel on silica were 0.95 eV off, against 0.57. Six conduction edges by internal photoemission were from 0.4 eV too low to 1.4 eV too high. These figures are from before hydrogen was tethered to the anions in the melt. The channel's gap, which the barrier for electrons subtracts, is unchecked, as are the density, the permittivity and the bonds.", "properties": {}}, "caveats": ["The barriers rest on the dipoles of the film's faces, which the potential and the assumed amount of hydrogen set, and the standard errors leave that out. The potential feels no long-range field, and nothing keeps a film unpolarised. So a stack's barriers are for the film's middle, between faces whose own can differ by 2 eV. An insulator that is grown on a sheet may meet it quite differently, and its screening of the sheet's gap isn't included.", "A stack has a gap if r²SCAN gives it over 0.3 eV at its one k-point. The others are averaged in, and the mean is unsound if they are the majority.", "By our own rule, a cell is partly crystallised if its cations' strongest Bragg peak is over half a perfect crystal's. Glassy ones have 0.15 to 0.4 of it, and some lie between.", "The hybrid's gaps of these glasses can miss those of real films by about 2 eV either way. Silica's is 9.9 eV against a measured 8.9 (Afanas'ev and Stesmans, 2000).", "The quick quench leaves defects in some films, such as molecules of water, or silicon with under four anions."], "this_stack": {"electron_barrier_ev": 2.794, "hole_barrier_ev": 1.328, "r2scan_gap_at_one_k_point_ev": 1.909}, "mean_of_all_stacks": {"electron_barrier_ev": 3.024, "hole_barrier_ev": 1.099, "percent_with_a_gap": 100.0}, "partly_crystallised": false, "strongest_bragg_peak_of_the_cations": 0.288, "closest_pair_across_without_hydrogen": {"atoms": "S–O", "angstrom": 3.06}, "hydrogens_on_no_anion": 0, "oxygens_with_two_or_more_hydrogens": 0, "quench_ps": 15.6, "structure_from_learned_potential": {"lattice_angstrom": [[11.0, 0.0, 0.0], [-5.5, 9.526, 0.0], [0.0, 0.0, 24.732]], "sites_fractional": [["Mo", 0.1673, 0.669, 0.0678], ["S", 0.8344, 0.335, 0.0052], ["S", 0.8334, 0.336, 0.131], ["Mo", 0.335, 0.0021, 0.0677], ["S", 0.0011, 0.6694, 0.0049], ["S", 0.0006, 0.6685, 0.1307], ["Mo", 0.1665, 0.1689, 0.0681], ["S", 0.8333, 0.8363, 0.0054], ["S", 0.8308, 0.8361, 0.1305], ["Mo", 0.3326, 0.5019, 0.0686], ["S", 0.9997, 0.1693, 0.0056], ["S", 0.0009, 0.1698, 0.1316], ["Mo", 0.501, 0.8363, 0.0685], ["S", 0.1666, 0.5019, 0.0053], ["S", 0.1661, 0.5034, 0.1309], ["Mo", 0.5022, 0.3356, 0.0677], ["S", 0.1669, 0.0023, 0.0051], ["S", 0.1689, 0.0036, 0.1304], ["Mo", 0.6674, 0.6681, 0.068], ["S", 0.3334, 0.3357, 0.0053], ["S", 0.3352, 0.3353, 0.1305], ["Mo", 0.8329, 0.0032, 0.0684], ["S", 0.5002, 0.6684, 0.0068], ["S", 0.5009, 0.6683, 0.1313], ["Mo", 0.6673, 0.1685, 0.0682], ["S", 0.3345, 0.8349, 0.0051], ["S", 0.334, 0.8361, 0.1306], ["Mo", 0.8341, 0.5022, 0.0675], ["S", 0.5015, 0.1683, 0.0047], ["S", 0.5007, 0.1691, 0.1309], ["Mo", 1.0, 0.8353, 0.068], ["S", 0.6681, 0.5028, 0.0046], ["S", 0.6687, 0.5025, 0.1303], ["Mo", 0.0001, 0.336, 0.0684], ["S", 0.6675, 0.0019, 0.0056], ["S", 0.6668, 0.0033, 0.1312], ["O", 0.2618, 0.8498, 0.444], ["Hf", 0.0773, 0.318, 0.8039], ["Mg", 0.654, 0.3704, 0.2889], ["Mg", 0.1559, 0.1277, 0.6916], ["O", 0.7932, 0.8192, 0.5964], ["O", 0.9984, 0.5849, 0.4332], ["O", 0.9766, 0.6998, 0.6574], ["Hf", 0.5121, 0.8549, 0.8308], ["O", 0.9749, 0.8494, 0.2349], ["O", 0.4321, 0.681, 0.78], ["O", 0.4043, 0.2883, 0.5646], ["Hf", 0.2794, 0.0758, 0.5899], ["Mg", 0.162, 0.723, 0.6565], ["O", 0.9732, 0.0011, 0.3258], ["Hf", 0.8824, 0.9899, 0.7552], ["O", 0.6945, 0.4538, 0.4891], ["O", 0.5111, 0.8115, 0.6525], ["Mg", 0.7819, 0.25, 0.6268], ["O", 0.0519, 0.2187, 0.7292], ["O", 0.3374, 0.6375, 0.4305], ["O", 0.347, 0.1703, 0.6671], ["Mg", 0.5219, 0.6461, 0.4337], ["O", 0.192, 0.5112, 0.8439], ["Hf", 0.8994, 0.496, 0.5137], ["Mg", 0.6336, 0.9761, 0.6972], ["O", 0.9399, 0.8439, 0.434], ["O", 0.3266, 0.8312, 0.834], ["Mg", 0.4375, 0.8408, 0.4131], ["O", 0.9407, 0.093, 0.5211], ["O", 0.4221, 0.4381, 0.4343], ["O", 0.073, 0.015, 0.6143], ["O", 0.6837, 0.9848, 0.5645], ["Hf", 0.1924, 0.6582, 0.7943], ["Hf", 0.6059, 0.4154, 0.412], ["Hf", 0.9547, 0.4387, 0.3722], ["O", 0.3765, 0.7226, 0.2518], ["O", 0.607, 0.1804, 0.2821], ["O", 0.274, 0.894, 0.611], ["O", 0.9209, 0.1173, 0.8201], ["O", 0.601, 0.3751, 0.6423], ["Mg", 0.9615, 0.7997, 0.5974], ["Hf", 0.3797, 0.3602, 0.2705], ["Mg", 0.7573, 0.1492, 0.2831], ["O", 0.9495, 0.2427, 0.6103], ["O", 0.7601, 0.742, 0.3059], ["O", 0.7806, 0.7869, 0.7648], ["Mg", 0.0298, 0.0227, 0.471], ["Mg", 0.5995, 0.319, 0.5559], ["O", 0.6497, 0.7434, 0.4955], ["Hf", 0.837, 0.4302, 0.7573], ["O", 0.0426, 0.9635, 0.7354], ["Mg", 0.7926, 0.6855, 0.4809], ["O", 0.2547, 0.3165, 0.83], ["O", 0.7555, 0.4023, 0.369], ["Mg", 0.8057, 0.5138, 0.6493], ["O", 0.4462, 0.2247, 0.4441], ["Mg", 0.0795, 0.7935, 0.411], ["O", 0.1688, 0.485, 0.741], ["O", 0.2273, 0.3845, 0.52], ["O", 0.1612, 0.191, 0.4316], ["Hf", 0.2327, 0.7562, 0.3008], ["Mg", 0.9358, 0.7491, 0.7354], ["O", 0.5558, 0.4296, 0.237], ["Mg", 0.3144, 0.2279, 0.38], ["O", 0.6932, 0.6277, 0.4086], ["O", 0.2292, 0.3332, 0.3384], ["Hf", 0.5969, 0.7531, 0.5693], ["O", 0.277, 0.7584, 0.7212], ["O", 0.0621, 0.7699, 0.3301], ["Mg", 0.8364, 0.905, 0.2581], ["O", 0.7054, 0.9631, 0.2665], ["O", 0.5583, 0.0045, 0.4573], ["Hf", 0.0787, 0.3658, 0.671], ["O", 0.2202, 0.3133, 0.6465], ["Hf", 0.8967, 0.0362, 0.6011], ["O", 0.2762, 0.4559, 0.2384], ["Mg", 0.8876, 0.68, 0.2848], ["O", 0.9103, 0.3495, 0.8128], ["Mg", 0.1965, 0.6593, 0.469], ["O", 0.7984, 0.4015, 0.5821], ["Mg", 0.1225, 0.3878, 0.2896], ["O", 0.4618, 0.5573, 0.5906], ["O", 0.2125, 0.5666, 0.6396], ["O", 0.5481, 0.5012, 0.825], ["O", 0.9336, 0.2712, 0.3197], ["O", 0.093, 0.5264, 0.5279], ["O", 0.5951, 0.097, 0.6513], ["O", 0.4701, 0.0966, 0.5511], ["O", 0.6567, 0.9731, 0.7735], ["O", 0.6582, 0.246, 0.7597], ["O", 0.845, 0.0339, 0.4178], ["O", 0.5949, 0.8029, 0.3793], ["O", 0.0046, 0.6351, 0.7802], ["O", 0.9278, 0.6847, 0.5336], ["Hf", 0.4303, 0.3974, 0.6398], ["Mg", 0.7466, 0.1569, 0.8138], ["Hf", 0.313, 0.2812, 0.4908], ["O", 0.7593, 0.5442, 0.7265], ["Mg", 0.4299, 0.0556, 0.3074], ["Hf", 0.1417, 0.9931, 0.2904], ["Mg", 0.5462, 0.8262, 0.3043], ["O", 0.8317, 0.2713, 0.492], ["O", 0.4138, 0.7625, 0.5502], ["O", 0.2456, 0.1675, 0.2489], ["Hf", 0.7943, 0.8381, 0.3769], ["O", 0.8558, 0.498, 0.2658], ["Mg", 0.3853, 0.5257, 0.8415], ["O", 0.2086, 0.0623, 0.5136], ["Hf", 0.3738, 0.6476, 0.7003], ["Hf", 0.475, 0.9412, 0.5925], ["O", 0.5074, 0.7106, 0.8828], ["Mg", 0.3965, 0.0377, 0.4716], ["Mg", 0.5376, 0.2126, 0.6953], ["O", 0.2747, 0.0517, 0.3502], ["O", 0.62, 0.0443, 0.8728], ["O", 0.8959, 0.392, 0.6855], ["Mg", 0.2482, 0.4425, 0.4069], ["Mg", 0.033, 0.3167, 0.5031], ["O", 0.2616, 0.9153, 0.2556], ["Mg", 0.2732, 0.5509, 0.5642], ["O", 0.0441, 0.3581, 0.4192], ["O", 0.4724, 0.5292, 0.7027], ["O", 0.4902, 0.3492, 0.3389], ["Mg", 0.0115, 0.1784, 0.3734], ["Hf", 0.7492, 0.0679, 0.4814], ["O", 0.1256, 0.5505, 0.3241], ["O", 0.4083, 0.8772, 0.3385], ["O", 0.8205, 0.0159, 0.6787], ["Mg", 0.6272, 0.5975, 0.7572], ["H", 0.0069, 0.8481, 0.1987], ["H", 0.4008, 0.7728, 0.2178], ["H", 0.3212, 0.5584, 0.2342], ["H", 0.8652, 0.4815, 0.2282], ["H", 0.2886, 0.2517, 0.8283], ["H", 0.5233, 0.7204, 0.9213], ["H", 0.6158, 0.5329, 0.8537], ["H", 0.592, 0.0712, 0.9053]]}, "structure_after_r2scan": {"lattice_angstrom": [[11.0, 0.0, 0.0], [-5.5, 9.526, 0.0], [0.0, 0.0, 24.732]], "sites_fractional": [["Mo", 0.2228, 0.749, 0.0653], ["S", 0.8877, 0.4152, 0.0024], ["S", 0.8881, 0.4154, 0.1285], ["Mo", 0.3881, 0.082, 0.0656], ["S", 0.0553, 0.7488, 0.0022], ["S", 0.0558, 0.7481, 0.1279], ["Mo", 0.2214, 0.2482, 0.0653], ["S", 0.8873, 0.9154, 0.0026], ["S", 0.8883, 0.9184, 0.1284], ["Mo", 0.3872, 0.5809, 0.0663], ["S", 0.055, 0.2493, 0.002], ["S", 0.0552, 0.2493, 0.1287], ["Mo", 0.5556, 0.9168, 0.0666], ["S", 0.2226, 0.5822, 0.0022], ["S", 0.2205, 0.5819, 0.1287], ["Mo", 0.555, 0.4153, 0.0657], ["S", 0.2216, 0.0817, 0.0021], ["S", 0.2214, 0.0815, 0.1284], ["Mo", 0.7223, 0.7484, 0.0666], ["S", 0.3883, 0.4157, 0.0023], ["S", 0.3883, 0.4135, 0.1284], ["Mo", 0.888, 0.0836, 0.0654], ["S", 0.5559, 0.7495, 0.0051], ["S", 0.5548, 0.7483, 0.1299], ["Mo", 0.7207, 0.2487, 0.0657], ["S", 0.3899, 0.9159, 0.0025], ["S", 0.3882, 0.9157, 0.1292], ["Mo", 0.8876, 0.582, 0.0654], ["S", 0.5545, 0.2486, 0.0023], ["S", 0.554, 0.2489, 0.1292], ["Mo", 0.0551, 0.9159, 0.0653], ["S", 0.7214, 0.5827, 0.0026], ["S", 0.7212, 0.5805, 0.1296], ["Mo", 0.0553, 0.4159, 0.0654], ["S", 0.7209, 0.0824, 0.0027], ["S", 0.7223, 0.0841, 0.1294], ["O", 0.2484, 0.8293, 0.4447], ["Hf", 0.0611, 0.2965, 0.8057], ["Mg", 0.6409, 0.3526, 0.2871], ["Mg", 0.141, 0.1046, 0.6929], ["O", 0.7772, 0.7957, 0.5969], ["O", 0.9855, 0.5639, 0.4338], ["O", 0.9614, 0.6776, 0.6584], ["Hf", 0.497, 0.8317, 0.8308], ["O", 0.9597, 0.8289, 0.2356], ["O", 0.4132, 0.6584, 0.781], ["O", 0.3892, 0.267, 0.5654], ["Hf", 0.2645, 0.054, 0.5909], ["Mg", 0.1465, 0.7005, 0.6565], ["O", 0.9608, 0.983, 0.3263], ["Hf", 0.8678, 0.9673, 0.7567], ["O", 0.6808, 0.4331, 0.4894], ["O", 0.4967, 0.7889, 0.6529], ["Mg", 0.7687, 0.2287, 0.6275], ["O", 0.0351, 0.1959, 0.731], ["O", 0.3225, 0.616, 0.4309], ["O", 0.3319, 0.1474, 0.6677], ["Mg", 0.5067, 0.624, 0.4341], ["O", 0.1762, 0.4904, 0.8454], ["Hf", 0.8851, 0.4739, 0.5147], ["Mg", 0.6206, 0.9534, 0.6975], ["O", 0.9258, 0.8228, 0.4352], ["O", 0.3134, 0.8114, 0.8342], ["Mg", 0.423, 0.8202, 0.4136], ["O", 0.9274, 0.0717, 0.5216], ["O", 0.4093, 0.4162, 0.4341], ["O", 0.058, 0.9929, 0.6148], ["O", 0.6699, 0.9628, 0.5649], ["Hf", 0.178, 0.637, 0.7949], ["Hf", 0.5935, 0.3949, 0.412], ["Hf", 0.9413, 0.4176, 0.3731], ["O", 0.3637, 0.7034, 0.2517], ["O", 0.5949, 0.1627, 0.2794], ["O", 0.2603, 0.8724, 0.6118], ["O", 0.9052, 0.0947, 0.822], ["O", 0.5855, 0.3524, 0.6434], ["Mg", 0.9462, 0.7774, 0.5983], ["Hf", 0.3655, 0.3416, 0.2705], ["Mg", 0.7437, 0.1294, 0.284], ["O", 0.9358, 0.2199, 0.6116], ["O", 0.7469, 0.7238, 0.3072], ["O", 0.7647, 0.7642, 0.7669], ["Mg", 0.0185, 0.0023, 0.4722], ["Mg", 0.5852, 0.2977, 0.5568], ["O", 0.6346, 0.7224, 0.4958], ["Hf", 0.8215, 0.4073, 0.7585], ["O", 0.0276, 0.9405, 0.7366], ["Mg", 0.7773, 0.6627, 0.482], ["O", 0.2364, 0.2932, 0.8339], ["O", 0.7428, 0.3817, 0.3685], ["Mg", 0.7906, 0.492, 0.6505], ["O", 0.4338, 0.2041, 0.4439], ["Mg", 0.065, 0.7714, 0.4126], ["O", 0.1534, 0.462, 0.7426], ["O", 0.2158, 0.3659, 0.5177], ["O", 0.148, 0.1699, 0.4314], ["Hf", 0.2196, 0.7379, 0.3007], ["Mg", 0.921, 0.7265, 0.7365], ["O", 0.5391, 0.4083, 0.2343], ["Mg", 0.3036, 0.2115, 0.38], ["O", 0.6794, 0.6069, 0.4091], ["O", 0.2194, 0.3185, 0.3388], ["Hf", 0.5815, 0.7313, 0.5696], ["O", 0.2606, 0.7349, 0.7212], ["O", 0.052, 0.7554, 0.3312], ["Mg", 0.825, 0.8881, 0.2607], ["O", 0.6911, 0.9437, 0.2654], ["O", 0.5454, 0.9841, 0.4576], ["Hf", 0.0639, 0.3429, 0.6727], ["O", 0.2048, 0.2894, 0.6481], ["Hf", 0.8813, 0.0132, 0.6016], ["O", 0.2583, 0.4351, 0.2368], ["Mg", 0.8756, 0.6625, 0.2875], ["O", 0.8941, 0.3271, 0.8147], ["Mg", 0.1844, 0.6401, 0.4709], ["O", 0.7845, 0.3805, 0.5831], ["Mg", 0.1102, 0.3703, 0.2909], ["O", 0.4477, 0.5356, 0.5916], ["O", 0.198, 0.5425, 0.6405], ["O", 0.5326, 0.4805, 0.8263], ["O", 0.9201, 0.251, 0.3199], ["O", 0.0787, 0.5042, 0.5292], ["O", 0.5816, 0.0749, 0.6521], ["O", 0.4568, 0.0761, 0.552], ["O", 0.6426, 0.9504, 0.774], ["O", 0.6424, 0.2232, 0.7609], ["O", 0.8293, 0.0121, 0.4181], ["O", 0.5795, 0.7816, 0.3796], ["O", 0.9898, 0.6123, 0.7812], ["O", 0.914, 0.663, 0.5343], ["Hf", 0.4148, 0.3751, 0.641], ["Mg", 0.7312, 0.1341, 0.8147], ["Hf", 0.3007, 0.2588, 0.4911], ["O", 0.7446, 0.5216, 0.7276], ["Mg", 0.4185, 0.0379, 0.3059], ["Hf", 0.1284, 0.9744, 0.2914], ["Mg", 0.5333, 0.8068, 0.3049], ["O", 0.8165, 0.2495, 0.493], ["O", 0.3986, 0.7413, 0.5506], ["O", 0.2292, 0.1497, 0.2492], ["Hf", 0.7796, 0.8175, 0.3789], ["O", 0.842, 0.4827, 0.2642], ["Mg", 0.3688, 0.5035, 0.8426], ["O", 0.1952, 0.0416, 0.5142], ["Hf", 0.3587, 0.6253, 0.7006], ["Hf", 0.4605, 0.9201, 0.5932], ["O", 0.4906, 0.6876, 0.8839], ["Mg", 0.3834, 0.0173, 0.4723], ["Mg", 0.5219, 0.1888, 0.6963], ["O", 0.2662, 0.0373, 0.3488], ["O", 0.6029, 0.021, 0.874], ["O", 0.881, 0.3691, 0.6869], ["Mg", 0.2329, 0.4189, 0.4102], ["Mg", 0.0187, 0.2943, 0.5043], ["O", 0.2455, 0.894, 0.2544], ["Mg", 0.2592, 0.5287, 0.5646], ["O", 0.0281, 0.3349, 0.4199], ["O", 0.4562, 0.5063, 0.7041], ["O", 0.4791, 0.3316, 0.3378], ["Mg", 0.9972, 0.1575, 0.3746], ["Hf", 0.7351, 0.0465, 0.4824], ["O", 0.1096, 0.5325, 0.324], ["O", 0.3948, 0.859, 0.3384], ["O", 0.8073, 0.992, 0.6796], ["Mg", 0.6125, 0.5742, 0.7578], ["H", 0.9989, 0.8219, 0.2016], ["H", 0.3941, 0.7573, 0.2187], ["H", 0.3042, 0.5379, 0.2333], ["H", 0.8531, 0.4692, 0.2264], ["H", 0.2667, 0.2254, 0.832], ["H", 0.5231, 0.7068, 0.9208], ["H", 0.6029, 0.5168, 0.8541], ["H", 0.559, 0.0497, 0.9006]]}, "definitions": "The barrier for holes is the channel's valence edge less the insulator's, and that for electrons is the insulator's conduction edge less the channel's. By our own rule, the glass's valence edge passes over one filled level for every 20 anions, which in oxides usually puts it 0.2 to 0.7 eV under the highest, and with nitrogen can put it further. Its conduction edge passes over up to as many empty levels that are spread over fewer than ten atoms.", "run_times": ["r²SCAN and HSE06 on the channel in our DFT code, 2 runs (3 to 12 atoms): 8 to 30 s each on 16 vCPUs (AMD EPYC, Intel Xeon).", "melt, quench and vibrations of the glass with PET-MAD, 6 runs (113 atoms): 3,678 to 3,972 s each on 4 vCPUs (AMD EPYC).", "r²SCAN relaxation of the glass in our DFT code, 6 runs (113 atoms): 161 to 482 s each on 16 vCPUs (AMD EPYC, Intel Xeon).", "levels of the glass in our DFT code, once with HSE06 and twice with dielectric-dependent PBE0, 6 runs (113 atoms): 420 to 601 s each on 16 vCPUs (AMD EPYC).", "melt and quench of the film with PET-MAD, 16 runs (137 atoms): 1,039 to 3,076 s each on 4 vCPUs (AMD EPYC, Intel Xeon).", "relaxation of the sheet on the film with PET-MAD and D3, 16 runs (173 atoms): 224 to 671 s each on 4 vCPUs (AMD EPYC, Intel Xeon).", "r²SCAN+rVV10 relaxation of the stack in our DFT code, 16 runs (173 atoms): 75 to 170 s each on 16 vCPUs (AMD EPYC, Intel Xeon)."]}